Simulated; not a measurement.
{"formula": "Ba2Si", "space_group": "Pnma", "property": "refractive index and optical absorption", "method": {"name": "r²SCAN by independent particles, moved to HSE06's gap, without excitons, local fields, phonons or spin–orbit coupling", "program": "dft", "known_error": "In our tests on 54 crystals with direct gaps over 1.2 eV, it missed the refractive index measured below the gap by 3% on average, while Abbe numbers were about a quarter too high, and absorption near the edge was often only half the measured."}, "caution": "The crystal's structure or ground state is in some doubt; see the notes after the results.", "structure": {"cell": {"a": 8.465, "b": 5.411, "c": 10.12}, "sites": [["Ba", "4c", 0.0189, 0.25, 0.1715], ["Ba", "4c", 0.1464, 0.25, 0.5835], ["Si", "4c", 0.2492, 0.25, 0.9003]], "relaxed_in": "r²SCAN", "starting_structure": "a calculated one from the Materials Project"}, "values": {"refractive_index_at_long_wavelengths": 4.1, "electronic_permittivity": 16.8, "refractive_index_at_589_nm": 3.4, "refractive_index_at_589_nm_by_polarisation": {"along a": 3.4, "along b": 3.42, "along c": 3.51}, "birefringence_at_long_wavelengths": 0.085, "birefringence_at_589_nm": 0.108, "abbe_number": null, "onset_of_direct_absorption_at_1_per_μm_eV": 0.36, "onset_above_band_gap_eV": 0.05, "onset_of_direct_absorption_at_10_per_μm_eV": 1.22, "direct_absorption_at_589_nm_per_μm": 60, "efficiency_of_an_ideal_solar_cell_0.5_μm_thick_by_direct_absorption_percent": 5.0}, "ground_state": {"method": "r²SCAN", "program": "dft", "energy_above_hull_meV_per_atom": 0, "magnetic_order": "none"}, "notes_on_the_results": {"notes": ["Every transition is moved up by 0.15 eV, which makes the least direct gap 0.30 eV, as in HSE06. That is also its band gap.", "The transition across r²SCAN's least direct gap, at Γ, is weak: its Kane energy 2|p|²/m is 0.41 eV, as a mean over polarisations (0.00 along a, 1.2 along b and 0.00 along c). The first transition at that point whose mean Kane energy is 1 eV or more lies 1.61 eV higher.", "Some polarisation reaches 1 per μm at 0.31 eV, and at 0.74 eV all of them do, a spread of 0.43 eV. By axis, it is first reached at 0.62 eV along a, 0.31 eV along b and 0.74 eV along c.", "Up to 7 eV, the mean ε₂, smoothed, has a peak of 21 at 2.0 eV.", "Light of 589 nm lies above the direct gap, so the index there is the real part of a complex one, which we haven't tested and which can change fast with the wavelength. The mean index doesn't rise from 656 nm to 486, where it is 4.23 and 3.14, so it has no Abbe number.", "Sunlight (AM1.5G) offers 68.9 mA/cm² above the band gap of 0.30 eV, of which a film 500 nm thick on a mirror, with no reflection at its front, absorbs 66.0. With only the radiative loss of a perfect absorber with that gap, a film's efficiency would be 5.0%.", "The onsets share the error of HSE06's gap. In our tests on 27 semiconductors to which it gave under 1 eV, HSE06 missed the measured gap by 0.2 eV on average.", "The remaining notes are on the crystal's structure and ground state.", "In r²SCAN, a gap as narrow as this crystal's is often half the real one, or less."]}, "run_times": {"this_property": ["HSE06 single point with band energies, 2 runs (12 atoms, 32 k-points): 54 s (bands at 2 k-points) and 87 s (bands at 4 k-points) on 32 vCPUs (AMD EPYC).", "r²SCAN single point with independent-particle optics, 2 runs (12 atoms, 90 k-points): 20 s (1 k-point for the optics, 57 empty bands) and 13 min (118 empty bands) on 4 vCPUs (AMD EPYC).", "Together these used 2.1 vCPU-hours."]}}